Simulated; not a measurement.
{"formula": "KCdFeCl5", "space_group": "C2/c", "property": "band gap", "method": {"name": "HSE06, without phonons or spin–orbit coupling", "program": "dft", "known_error": "In our tests on 44 magnetic insulators of 3d metals, HSE06 missed the measured gap, mostly an edge of absorption, by 0.7 eV on average, and was usually too wide."}, "notes": ["Whether the gap is direct is judged in the zone of the magnetic cell, which is twice as large as the crystal's primitive cell and folds its bands.", "Excitations within a partly filled d shell can absorb light far below this gap.", "The remaining notes are on the crystal's structure and ground state.", "r²SCAN+U+rVV10 can choose the wrong magnetic order, or give one to a crystal that really has none."], "structure": {"cell": {"a": 8.541, "b": 11.654, "c": 9.234, "beta": 111.34}, "sites": [["K", "4e", 0, 0.3495, 0.25], ["Cd", "4a", 0, 0, 0], ["Fe", "4e", 0, 0.6828, 0.25], ["Cl", "4e", 0, 0.0856, 0.25], ["Cl", "8f", 0.1218, 0.2046, 0.6134], ["Cl", "8f", 0.1788, 0.4316, 0.9486]], "relaxed_in": "r²SCAN+U+rVV10 (U = 2.5 eV on Fe)", "starting_structure": "a calculated one from the Alexandria database"}, "values": {"band_gap_eV": 3.57, "gap_type": "indirect", "least_direct_gap_eV": 3.63, "sizes_of_the_largest_moments_within_atomic_spheres_μB": {"Fe": 3.51}}, "ground_state": {"method": "r²SCAN+U+rVV10", "program": "dft", "energy_above_hull_meV_per_atom": 51, "band_gap_eV": 3.0, "magnetic_order": "antiferromagnetic"}, "run_times": {"this_property": ["HSE06 single point with band energies (32 atoms, 8 k-points, bands at 7 k-points, spin-polarised): 1.9 min on 32 vCPUs (Intel Xeon)."]}}